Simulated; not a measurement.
{"formula": "KHoS2", "space_group": "R-3m", "property": "Seebeck coefficient against doping and temperature", "of": {"carriers": "holes"}, "method": {"name": "Boltzmann equation at a constant relaxation time, on r²SCAN's bands with spin–orbit coupling and without rVV10", "program": "VASP 6.6.1 and BoltzTraP2 26.3.1", "known_error": "In our only tests with gaps over 1 eV in r²SCAN, on three oxides and TiCoSb, whose gaps reach 2.2 eV, it fell short of all 14 measured coefficients, typically by a third."}, "notes": ["The bands are VASP's, with its own PAW files, since our DFT code can't give spin–orbit coupling with the PAW files that we made to hold 4f in the core. So their gap without the coupling can differ from the ground state's.", "BoltzTraP2 interpolated the bands from 231 k-points that symmetry leaves distinct, and misses further points near the edges by about 1 meV.", "Each mass is that of one parabolic band with as many holes and the same conductivity or Seebeck coefficient.", "The values without an axis are for grains of all orientations side by side.", "While one sign of carrier conducts, the coefficient depends on how the relaxation time changes with energy, and not on its length. The second set of values has scattering in proportion to the density of states, which in doped crystals missed measurements by more, nearly always falling short, and sometimes had the wrong sign.", "Doping only moves the Fermi level in the static crystal's bands, which is crude at 10²¹ per cm³. Phonon drag and polarons are left out, and whether the crystal can be so doped or so heated isn't calculated.", "The remaining notes are on the crystal's structure and ground state.", "Ho is calculated as trivalent, with its 4f electrons held in the core, so their moment and levels are left out. Its PAW file is pslibrary's, regenerated with an added f projector that was set by agreement with VASP.", "The gap in r²SCAN+rVV10 is usually too narrow, but the 4f levels that are left out, above all Pr's and Tb's, can really lie inside a wide gap, and make the real one narrower still."], "caution": "Some of these results are doubtful; see the notes after them.", "structure": {"cell": {"a": 3.996, "c": 21.785}, "sites": [["K", "3a", 0, 0, 0], ["Ho", "3b", 0, 0, 0.5], ["S", "6c", 0, 0, 0.2344]], "relaxed_in": "r²SCAN+rVV10", "starting_structure": "a measured one from the Crystallography Open Database"}, "values": {"net_doping_per_cm3": [1e+18, 1e+19, 1e+20, 1e+21], "seebeck_coefficient_microvolt_per_K": {"300 K": [496, 304, 152, 47], "600 K": [630, 433, 248, 101], "900 K": [706, 509, 316, 153]}, "seebeck_coefficient_with_scattering_by_density_of_states_microvolt_per_K": {"300 K": [406, 214, 67, 10], "600 K": [526, 330, 151, 30], "900 K": [601, 404, 214, 62]}, "seebeck_coefficient_by_axis_microvolt_per_K": {"a": {"300 K": [497, 305, 154, 46], "600 K": [631, 434, 248, 97], "900 K": [704, 507, 314, 148]}, "c": {"300 K": [483, 289, 123, 72], "600 K": [616, 419, 240, 169], "900 K": [734, 536, 349, 210]}}, "conductivity_over_relaxation_time_1e18_per_ohm_m_s": {"300 K": [0.033, 0.32, 2.8, 21], "600 K": [0.026, 0.25, 2.4, 19], "900 K": [0.021, 0.21, 2.0, 16]}, "conductivity_over_relaxation_time_by_axis_1e18_per_ohm_m_s": {"a": {"300 K": [0.045, 0.44, 3.9, 30], "600 K": [0.036, 0.36, 3.4, 26], "900 K": [0.029, 0.29, 2.8, 23]}, "c": {"300 K": [0.0076, 0.074, 0.6, 2.5], "600 K": [0.005, 0.049, 0.44, 3.3], "900 K": [0.0042, 0.041, 0.4, 3.7]}}, "fermi_level_below_the_valence_band_top_eV": {"300 K": [-0.08, -0.02, 0.06, 0.22], "600 K": [-0.24, -0.12, 0.01, 0.2], "900 K": [-0.42, -0.25, -0.06, 0.16]}, "conductivity_mass_in_electron_masses": {"300 K": [0.86, 0.88, 1.0, 1.3], "600 K": [1.1, 1.1, 1.2, 1.5], "900 K": [1.4, 1.4, 1.4, 1.7]}, "seebeck_mass_in_electron_masses": {"300 K": [1.0, 1.1, 1.3, 1.6], "600 K": [1.4, 1.5, 1.5, 1.8], "900 K": [1.7, 1.7, 1.8, 2.1]}, "highest_power_factor_over_relaxation_time_1e10_W_per_m_K2_s": {"300 K": 7.9, "600 K": 20, "900 K": 39}, "doping_at_that_power_factor_per_cm3": {"300 K": 3e+20, "600 K": 5e+20, "900 K": 1e+21}, "seebeck_coefficient_at_that_power_factor_microvolt_per_K": {"300 K": 101, "600 K": 141, "900 K": 153}, "gap_of_these_bands_eV": 2.64}, "ground_state": {"method": "r²SCAN+rVV10", "program": "our DFT code", "energy_above_hull_meV_per_atom": 0, "magnetic_order_without_4f_moments": "none"}, "notes_on_the_results": {"notes": ["The bands have a gap of 2.64 eV, against a gap of 2.70 eV without spin–orbit coupling. The 4f electrons of Ho are held in the core. That leaves out their moments, which would scatter the carriers, and their levels, which may lie in the gap and trap them.", "Within 0.3 eV of their top, the valence bands have maxima at Γ (one valley) and at Γ (one valley, 0.09 eV lower).", "The highest power factor is sought among the dopings of 10¹⁷ to 10²¹ per cm³ that give the coefficient the carriers' own sign, and leave the Fermi level within 0.5 eV of the gap. At 900 K it is still rising at one of those limits.", "The remaining notes are on the crystal's structure and ground state.", "Learned potentials relaxed some other structures of this formula and put them higher, and DFT didn't calculate them, so one may still be lower."]}, "run_times": {"this_property": ["VASP, r²SCAN single point, 2 runs (4 atoms): 9 s (49 k-points, light settings) and 48 s (242 k-points) on 4 vCPUs (AMD EPYC).", "VASP, r²SCAN single point with band energies (4 atoms, 108 k-points, bands at 136 k-points): 93 s on 4 vCPUs (AMD EPYC).", "VASP, r²SCAN+SOC single point with band energies, 3 runs (4 atoms, 108 k-points): from 5.3 min (bands at 50 k-points) to 12 min (bands at 133 k-points) on 4 vCPUs, summing to 25 min.", "BoltzTraP2, band interpolation and Boltzmann transport (4 atoms, 4 bands, 231 irreducible k-points): 5 s on 4 vCPUs (AMD EPYC).", "BoltzTraP2, band interpolation and search for valleys (4 atoms, 4 bands, 231 irreducible k-points): 3 s on 4 vCPUs (AMD EPYC).", "Together these used 1.9 vCPU-hours."]}}